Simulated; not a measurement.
{"formula": "Zr6Ni7Al16", "space_group": "Fm-3m", "property": "optical response and colour of a metal", "method": {"name": "r²SCAN", "program": "dft", "known_error": "In our tests on 21 metals, its reflectance near 633 nm missed the measured one by 4 percentage points in the median, but by 19 to 28 in copper, TiN and AuAl₂, and in an earlier test by 38 in VN."}, "notes": ["The spectrum is that of independent particles, without local fields or spin–orbit coupling. The free electrons' damping isn't calculated, but taken as 0.1 eV. The transitions between bands are smeared by 0.1 eV, and their lifetimes, which would smooth peaks and dips, are left out.", "A reflectance is a flat surface's at normal incidence, and the colour is that of its mirror reflection in daylight. They and ε are means over polarisations. The film is free-standing and has that mean ε, and the sunlight is AM1.5G. The sphere is far smaller than the wavelength, and a value for a range is a mean over photon energy.", "The lowest plasmon is taken as the first energy at which ε₁ rises through zero with an ε₂ under 2, or under 5 if that zero is sharp. The strongest peak of energy loss can lie far higher. Over 8 eV ε₁ often grazes zero, so the plasmon can be many eV wide, and another zero could have counted. Its energy hasn't been tested against measurement."], "structure": {"cell": {"a": 12.017}, "sites": [["Zr", "24e", 0.3081, 0, 0], ["Ni", "4a", 0, 0, 0], ["Ni", "24d", 0, 0.25, 0.25], ["Al", "32f", 0.1191, 0.1191, 0.1191], ["Al", "32f", 0.333, 0.333, 0.333]], "relaxed_in": "r²SCAN", "starting_structure": "a calculated one from the Materials Project"}, "values": {"unscreened_plasma_energy_of_free_electrons_eV": 2.46, "lowest_plasmon_eV": 17.7, "interband_onset_eV": null, "reflectance_percent": {"450 nm": 54, "550 nm": 56, "633 nm": 56, "650 nm": 56}, "permittivity_at_633_nm": {"ε1": 4.4, "ε2": 27}, "interband_ε2": {"0.5 eV": 41, "0.75 eV": 30, "1 eV": 20, "1.25 eV": 27, "1.5 eV": 29, "2 eV": 26, "3 eV": 13, "5 eV": 13}, "colour_CIELAB": {"L*": 79, "a*": -2, "b*": 2, "C*": 3}, "sunlight_absorbed_by_an_opaque_piece_percent": 45, "daylight_through_a_10_nm_film_percent": 17, "absorption_of_a_small_sphere_in_water_um2_per_um3": {"400 to 700 nm": 13, "700 to 1350 nm": 3.9}, "mean_interband_ε2_from_800_to_2500_nm": 28}, "ground_state": {"method": "r²SCAN", "program": "dft", "energy_above_hull_meV_per_atom": 0, "magnetic_order": "none"}, "notes_on_the_results": {"notes": ["The mean ε₁ first rises through zero at 0.70 eV, but with an ε₂ of 33 that is too damped to count as a plasmon. The lowest zero that is sharp, or has little loss, is the plasmon at 17.70 eV.", "Up to 8 eV, the mean ε₂ of the transitions between bands has a local peak of 29 at 1.4 eV. It is already over 1 at 0.3 eV, the lowest energy that is looked at, so no onset is given. A clear window, in which it stays under 1 just above the plasmon, is looked for only where the plasmon lies under 5 eV.", "The absorption of a small sphere of it in water has no strong, clear peak between 0.5 and 5 eV, but rises to 41 μm² per μm³ by 5 eV. The sphere's plasmon needs ε₁ near −3.5 and a small ε₂."]}, "run_times": {"this_property": ["r²SCAN single point with independent-particle optics (29 atoms, 5×5×5 k-mesh, 197 empty bands): 23 min on 4 vCPUs (AMD EPYC)."]}}